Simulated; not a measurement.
{"formula": "Fe3B", "space_group": "Pnma", "property": "lattice thermal conductivity", "of": {"temperature_K": 600}, "method": {"name": "the phonons' Boltzmann equation with three-phonon, four-phonon and isotope scattering but none by electrons or spins, and wave-like tunnelling between branches, on forces from r²SCAN", "program": "The DFT code, phono3py 4.13 and FourPhonon 1.3, with our own scripts for the force constants", "known_error": "In our test on six metals, against the lattice's part in published calculations that have the electrons' scattering, three came within 15% and three were about 2 to 4 times too high, and four carbides and nitrides that we checked for their high values were 4 to 9 times too high."}, "notes": ["The conductivity is a mean over directions, for the perfect lattice as it is at 0 K, whether or not that survives to this temperature.", "The force constants were fitted to the forces in 86 randomly displaced supercells, without the long-range forces of Born charges, which need a gap.", "The forces are those of the ferromagnetic state that was calculated, at 0 K. Heat that the spins carry is left out, and so is their scattering of phonons. That scattering would lower the lattice's part, above all where the spins are disordered.", "In r²SCAN the crystal has no gap, or one of under 0.1 eV. Heat that electrons carry, which is most of a good metal's, is left out, and so is their scattering of phonons. In our test, InAs, InSb and black phosphorus, whose calculated gaps are under 0.1 eV, came within 13% of their measured conductivities. Cu, TiC and θ-TaN came within 15% of the lattice's part in published calculations that have that scattering, but W was 4 times as high. Al was about 2 to 3.5 times as high as published even without it. TiN, HfN, TaC and NbC, which were checked for their high values, were 4 to 9 times as high as published lattice parts.", "The strongest bonds set the cubic forces' share, which says little of a loosely held atom.", "The carriers' medians are weighted by the heat that each mode carries, and that of the free path needn't be the product of the other two. These medians follow whichever modes still carry the heat, so more scattering can raise them.", "Branches are counted from the lowest at each wavevector.", "The phonons' mesh has 441 wavevectors, and a listed mode's share of the heat is that of all its equivalent wavevectors together. The modes nearest Γ also stand for the longer waves that the mesh misses, so their shares, and those of the lowest frequencies, depend on the mesh.", "Tunnelling between branches is in the conductivity, and is left out of the shares of the heat and of the medians.", "The grains' walls are taken to scatter every phonon. The values by axis within one grain have the bulk crystal's tunnelling.", "An element's sites are numbered in the order in which the structure lists them.", "The heat capacity and the diffusivity too are the vibrations' alone.", "The supercells' electrons are smeared by 0.2 eV, which weakens any anomaly that comes from the Fermi surface.", "Wavevectors q are in the reciprocal axes of the conventional cell.", "The remaining notes are on the crystal's structure and ground state.", "r²SCAN puts the magnetic metals Cr, Fe and Co too low in energy beside many of their compounds, so one that has been made can seem unstable, most of all where that element is among its competing phases.", "r²SCAN can give a metal moments that are too large, or that the real one lacks, and can choose the wrong order."], "values": {"conductivity_W_per_m_K": 5.5, "conductivity_by_axis_W_per_m_K": {"a": 6.5, "b": 5.8, "c": 4.4}, "isotopically_pure_conductivity_W_per_m_K": 5.6, "conductivity_in_100_nm_grains_W_per_m_K": 4.4, "conductivity_by_axis_within_one_100_nm_grain_W_per_m_K": {"a": 5.0, "b": 4.5, "c": 3.7}, "frequency_below_which_heat_is_carried_in_100_nm_grains_cm-1": {"50%": 115, "90%": 223}, "percent_of_heat_by_the_lowest_three_branches_in_100_nm_grains": 57, "lattice_thermal_diffusivity_mm2_per_s": 1.4, "isochoric_heat_capacity_MJ_per_m3_K": 3.96, "heat_carriers": {"median_free_path_nm": 14, "median_speed_km_per_s": 3.4, "median_lifetime_ps": 3.8, "percent_of_heat_capacity_that_carries_half_the_heat": 1.1}, "frequency_below_which_heat_is_carried_cm-1": {"50%": 96, "90%": 209}, "percent_of_heat_by_frequency_cm-1": {"0 to 50": 18, "50 to 75": 17, "75 to 100": 16, "100 to 125": 15, "125 to 150": 8, "150 to 175": 7, "175 to 200": 6, "200 to 225": 4, "225 to 250": 3, "over 250": 4}, "percent_of_heat_by_branch": {"1": 17, "2": 21, "3": 27, "4": 4, "5": 4, "6": 3, "7 to 48": 24}, "modes_that_carry_the_most_heat": [{"branch": 3, "at": "q = (1/7, 0, 0)", "equivalent_wavevectors": 2, "frequency_cm-1": 56, "speed_km_per_s": 6.3, "lifetime_ps": 27, "percent_of_heat": 4.9}, {"branch": 3, "at": "q = (0, 1/7, 0)", "equivalent_wavevectors": 2, "frequency_cm-1": 48, "speed_km_per_s": 6.6, "lifetime_ps": 26, "percent_of_heat": 3.9}, {"branch": 3, "at": "q = (1/7, 0, 1/9)", "equivalent_wavevectors": 4, "frequency_cm-1": 81, "speed_km_per_s": 6.3, "lifetime_ps": 7.2, "percent_of_heat": 2.1}, {"branch": 2, "at": "q = (0, 1/7, 0)", "equivalent_wavevectors": 2, "frequency_cm-1": 33, "speed_km_per_s": 4.7, "lifetime_ps": 28, "percent_of_heat": 2.1}, {"branch": 3, "at": "q = (1/7, 1/7, 1/9)", "equivalent_wavevectors": 8, "frequency_cm-1": 96, "speed_km_per_s": 6.0, "lifetime_ps": 4.3, "percent_of_heat": 2.0}, {"branch": 1, "at": "q = (1/7, 1/7, 0)", "equivalent_wavevectors": 4, "frequency_cm-1": 38, "speed_km_per_s": 3.4, "lifetime_ps": 23, "percent_of_heat": 2.0}, {"branch": 2, "at": "q = (1/7, 0, 0)", "equivalent_wavevectors": 2, "frequency_cm-1": 41, "speed_km_per_s": 4.6, "lifetime_ps": 18, "percent_of_heat": 1.9}, {"branch": 3, "at": "q = (1/7, 1/7, 0)", "equivalent_wavevectors": 4, "frequency_cm-1": 81, "speed_km_per_s": 6.9, "lifetime_ps": 5.3, "percent_of_heat": 1.8}], "heat_capacity_weighted_anharmonic_linewidth_percent_of_frequency": 1.7, "cubic_forces_at_classical_thermal_displacements_percent_of_harmonic": 19, "four_phonon_percent_of_heat_carrying_phonons_scattering": 12, "tunnelling_percent_of_conductivity": 7}, "structure": {"cell": {"a": 5.491, "b": 6.702, "c": 4.322}, "sites": [["Fe", "4c", 0.0196, 0.25, 0.1088], ["Fe", "8d", 0.1761, 0.0552, 0.6459], ["B", "4c", 0.386, 0.25, 0.9209]], "relaxed_in": "r²SCAN", "starting_structure": "a calculated one from the Materials Project"}, "ground_state": {"method": "r²SCAN", "program": "dft", "energy_above_hull_meV_per_atom": 21, "magnetic_order": "ferromagnetic"}, "notes_on_the_results": {"notes": ["The conductivity would be 14% higher without four-phonon scattering, and unchanged in the relaxation-time approximation.", "Our own correction for the longest sound waves, which phono3py's mesh samples poorly, gives 12% of the conductivity.", "Tunnelling isn't calculated again for the mean values without four-phonon scattering, with one isotope of each element and in grains, but is held at 0.39 W/(m K).", "By the fitted force constants, the lowest optical mode at Γ is 120 cm⁻¹, with 99% of its kinetic energy on Fe (71% on Fe1 and 29% on Fe2); and the lowest mode of the waves that double the cell, at q = (0, 1/2, 0), is 88 cm⁻¹, moving the atoms mostly along c, with 95% of its kinetic energy on Fe (55% on Fe2 and 41% on Fe1).", "A separate calculation of its harmonic spectrum, by frozen waves, found no imaginary mode at its own wavevectors."]}, "run_times": {"this_property": ["Drawing of randomly displaced supercells: 2 s on 4 vCPUs (AMD EPYC).", "r²SCAN single point, 90 runs (spin-polarised): from 51 s (48 atoms, 36 k-points) to 13 min (80 atoms, 36 k-points) on 16 vCPUs, summing to 3.4 h.", "phono3py and FourPhonon, phonon Boltzmann transport with three-phonon scattering and randomly sampled four-phonon processes, after a fit of force constants to given forces (16 atoms, 441 three-phonon q-points): 6.1 min on 16 vCPUs (Intel Xeon).", "Together these used 56 vCPU-hours."]}}